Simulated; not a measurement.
{"material": "amorphous Al₇₅Ba₂₅ oxide", "family": "silicate glasses and oxynitrides", "design": {"base": "Al", "second": "Ba", "second_percent": 25, "third": null, "third_percent": 0, "fourth": null, "fourth_percent": 0, "nitrogen": 0}, "nominal_atomic_percent": {"Al": 31.58, "Ba": 10.53, "O": 57.89}, "method": "One cell of this glass, which learned potentials quenched from the melt and DFT then relaxed. One cell's values scatter about the glass's. Springs kept the hot anions from pairing. So fast a quench leaves more disorder than a real glass has, and the composition may really crystallise or unmix. VASP then calculated the cells in r²SCAN+rVV10 at one k-point, without spin. A cell counts as relaxed if no force is over 0.15 eV/Å. A learned potential proposes how the ions follow a strain or a field, and directions in which it slides are pinned. That can leave one cell's modulus a fifth too high. The moduli are Voigt's averages, an upper bound. Neighbours are counted within 1.32 times the cation's usual distance to its three nearest anions, and their means are over the cations. The mean bond length averages each kind of bond's median. The formation energy is from the elements' crystals and molecules, whose runs had their own cutoff and k-meshes, with no correction. The electrons' responses are plain r²SCAN's. The spectrum is of independent electrons on a finer mesh, with the empty bands raised by HSE06's shift. Tauc's line is fitted where α is 30,000 to 200,000 per cm, and no gap is given where it ends well below the cells' lowest transitions. The index is at 633 nm, from ε∞ in a finite field, with that spectrum's dispersion.", "check_against_measurements": {"summary": "Against measurements on dense films and bulk glasses of oxides and oxynitrides, this method's mean error, and its root-mean-square error in a change, were: density 1% low and 5% (45 cases); Young's modulus 18% low and 21% (29 cases); index 1% high and 3% (34 cases); dielectric constant κ 3% low and 37% (76 cases); Tauc gap 13% low and 23% (31 cases, and 1 with no value). Over amorphous materials of all sorts, they were 1% high and 2% for 50 bond lengths, and 1% high and 13% for 53 coordination numbers. No formation energy or thermal conductivity was compared.", "properties": {"density": {"bar": "met", "least_change_taken_as_resolved": "12%"}, "Young's modulus": {"bar": "missed, with an error in a change of 21% (23% among films), against a bar of 11% and 64% for predicting no change", "least_change_taken_as_resolved": "26%"}, "refractive index": {"bar": "missed, with an error in a change of 4.1% among films, against a bar of 3.5% and 19% for predicting no change", "least_change_taken_as_resolved": "7%"}, "dielectric constant κ": {"bar": "missed, with an error in a change of 37% (45% among films), against a bar of 15% and 90% for predicting no change", "least_change_taken_as_resolved": "57%"}, "Tauc gap": {"bar": "missed, with an error in a change of 23%, against a bar of 9% and 39% for predicting no change", "least_change_taken_as_resolved": "26%"}, "mean bond length": {"bar": "missed, with an error in a change of 2.7% among films, against a bar of 2% and 22% for predicting no change", "least_change_taken_as_resolved": "4%"}, "mean coordination number": {"bar": "missed, with an error in a change of 13% (15% among films), against a bar of 10% and 69% for predicting no change", "least_change_taken_as_resolved": "17%"}}}, "atoms_in_the_cell": {"Al": 32, "Ba": 10, "O": 58}, "density_g_per_cm3": 3.845, "youngs_modulus_gpa": 78.099, "mean_coordination": 4.952, "mean_bond_length_angstrom": 2.165, "formation_energy_ev_per_atom": -3.223, "static_dielectric_constant": 11.081, "refractive_index": 1.706, "tauc_gap_ev": 5.52, "bulk_modulus_gpa": 73.847, "shear_modulus_gpa": 29.499, "electronic_dielectric_constant": 2.856, "hse06_gap_between_levels_at_gamma_ev": 5.06, "failures": [], "structure_from_the_learned_potential": {"cubic_cell_side_angstrom": 11.128, "positions_angstrom": {"Al": [[5.533, 0.588, 8.618], [2.233, 10.209, 2.081], [6.931, 0.272, 0.153], [8.385, 2.016, 9.903], [0.527, 8.057, 9.694], [2.627, 10.781, 9.942], [0.053, 1.776, 4.227], [3.635, 4.843, 1.48], [2.131, 5.288, 10.206], [3.229, 7.821, 8.664], [9.432, 10.304, 9.79], [6.388, 7.308, 8.914], [11.089, 7.135, 6.422], [8.53, 8.064, 4.669], [5.594, 5.198, 6.459], [2.612, 5.961, 7.034], [4.157, 1.373, 1.224], [6.22, 3.574, 2.123], [0.522, 5.983, 1.297], [4.173, 10.476, 3.616], [8.763, 4.315, 0.878], [6.139, 2.765, 4.584], [7.281, 10.963, 4.509], [5.897, 6.149, 3.652], [0.343, 8.337, 3.634], [6.997, 2.034, 6.988], [3.792, 2.885, 7.031], [2.97, 1.501, 4.847], [7.989, 9.804, 7.328], [8.525, 1.642, 2.402], [10.171, 10.655, 3.529], [2.372, 2.383, 9.614]], "Ba": [[4.607, 8.258, 0.774], [8.631, 7.956, 1.03], [9.082, 5.659, 8.748], [5.188, 8.896, 6.181], [5.683, 4.097, 9.862], [1.901, 4.557, 4.27], [10.693, 1.764, 7.469], [1.501, 10.186, 6.726], [8.922, 4.689, 4.485], [0.16, 2.148, 0.593]], "O": [[10.378, 1.181, 2.734], [7.365, 6.788, 10.249], [2.374, 2.03, 6.443], [1.023, 6.651, 10.817], [6.779, 2.123, 2.954], [8.237, 2.518, 8.117], [3.507, 3.27, 8.719], [6.179, 5.787, 7.981], [5.807, 10.266, 3.993], [8.407, 11.098, 3.198], [9.147, 3.342, 2.278], [9.729, 8.841, 3.593], [6.609, 3.737, 6.109], [5.472, 6.469, 5.294], [1.699, 2.085, 3.783], [9.504, 10.209, 8.02], [3.825, 4.704, 6.538], [10.802, 0.247, 5.076], [9.433, 6.95, 5.741], [10.454, 9.036, 10.49], [3.383, 9.109, 2.859], [0.672, 9.931, 2.838], [3.048, 1.578, 11.031], [4.541, 3.203, 1.584], [7.205, 1.421, 5.336], [6.593, 1.342, 9.869], [1.834, 4.767, 1.606], [3.356, 10.917, 5.102], [8.999, 3.6, 10.423], [1.546, 0.858, 9.142], [0.698, 8.278, 5.321], [8.117, 1.438, 0.705], [0.576, 6.892, 2.76], [7.027, 4.546, 0.979], [7.934, 9.571, 5.509], [4.42, 2.518, 4.864], [4.563, 6.002, 2.466], [4.138, 10.808, 9.022], [2.555, 6.167, 8.765], [2.026, 8.996, 9.222], [11.016, 7.447, 8.16], [9.776, 0.915, 9.902], [7.403, 7.167, 3.56], [7.862, 10.038, 10.684], [9.953, 5.61, 0.981], [2.436, 10.064, 0.397], [5.413, 0.164, 0.95], [3.328, 0.527, 2.548], [3.134, 7.67, 6.912], [6.782, 11.099, 7.518], [6.298, 4.413, 3.674], [5.298, 1.999, 7.534], [1.287, 3.747, 10.022], [10.652, 3.138, 5.131], [3.72, 5.402, 10.981], [1.035, 5.716, 6.335], [4.804, 7.949, 9.314], [7.218, 8.335, 7.801]]}}, "structure_relaxed_by_dft": {"cubic_cell_side_angstrom": 11.098, "positions_angstrom": {"Al": [[5.535, 0.581, 8.593], [2.216, 10.167, 2.057], [6.911, 0.286, 0.155], [8.379, 2.027, 9.888], [0.516, 8.025, 9.671], [2.621, 10.683, 9.874], [0.031, 1.778, 4.23], [3.609, 4.806, 1.47], [2.115, 5.247, 10.165], [3.225, 7.78, 8.634], [9.438, 10.301, 9.761], [6.391, 7.294, 8.897], [11.052, 7.108, 6.41], [8.49, 8.04, 4.658], [5.591, 5.19, 6.443], [2.61, 5.928, 7.007], [4.133, 1.371, 1.229], [6.197, 3.58, 2.135], [0.515, 5.976, 1.288], [4.144, 10.421, 3.608], [8.738, 4.343, 0.877], [6.119, 2.755, 4.591], [7.259, 10.927, 4.482], [5.855, 6.145, 3.652], [0.345, 8.312, 3.625], [7.006, 2.013, 6.975], [3.799, 2.859, 6.972], [2.94, 1.486, 4.829], [8.011, 9.78, 7.307], [8.505, 1.651, 2.392], [10.13, 10.621, 3.513], [2.383, 2.356, 9.566]], "Ba": [[4.592, 8.169, 0.776], [8.593, 7.977, 1.031], [9.022, 5.606, 8.667], [5.169, 8.91, 6.212], [5.679, 4.087, 9.84], [1.872, 4.563, 4.239], [10.714, 1.858, 7.488], [1.44, 10.171, 6.723], [8.877, 4.691, 4.465], [0.209, 2.134, 0.615]], "O": [[10.33, 1.189, 2.737], [7.349, 6.769, 10.239], [2.344, 2.019, 6.425], [1.032, 6.632, 10.784], [6.777, 2.136, 2.959], [8.237, 2.534, 8.101], [3.518, 3.246, 8.671], [6.189, 5.772, 7.964], [5.781, 10.216, 3.986], [8.37, 11.052, 3.157], [9.138, 3.354, 2.269], [9.7, 8.803, 3.59], [6.602, 3.724, 6.105], [5.476, 6.484, 5.302], [1.675, 2.088, 3.769], [9.532, 10.185, 7.992], [3.827, 4.687, 6.502], [10.757, 0.243, 5.064], [9.392, 6.928, 5.732], [10.452, 9.038, 10.476], [3.349, 9.058, 2.849], [0.653, 9.9, 2.809], [3.023, 1.64, 11.033], [4.526, 3.19, 1.601], [7.186, 1.404, 5.317], [6.574, 1.36, 9.843], [1.807, 4.731, 1.57], [3.325, 10.874, 5.091], [8.958, 3.627, 10.393], [1.567, 0.82, 9.107], [0.689, 8.254, 5.314], [8.1, 1.457, 0.693], [0.602, 6.856, 2.77], [7.001, 4.568, 1.004], [7.917, 9.55, 5.493], [4.398, 2.494, 4.889], [4.508, 5.971, 2.479], [4.145, 10.752, 8.982], [2.557, 6.13, 8.735], [2.018, 8.953, 9.188], [10.972, 7.405, 8.148], [9.78, 0.938, 9.877], [7.374, 7.148, 3.538], [7.86, 10.042, 10.637], [9.912, 5.646, 0.984], [2.451, 10.03, 0.379], [5.396, 0.174, 0.959], [3.302, 0.511, 2.546], [3.126, 7.638, 6.883], [6.817, 11.084, 7.518], [6.249, 4.409, 3.69], [5.294, 1.967, 7.492], [1.261, 3.716, 9.927], [10.603, 3.145, 5.134], [3.704, 5.376, 10.948], [1.023, 5.683, 6.324], [4.799, 7.917, 9.288], [7.227, 8.32, 7.79]]}}, "run_times": ["melt and quench on the learned potential PET-MAD-S 1.6 (with VASP's single points, to correct its pressure), 6 runs (100 to 102 atoms): 6,919 to 9,547 s each on 4 vCPUs (AMD EPYC).", "r²SCAN+rVV10 relaxation in VASP, 6 runs (100 to 102 atoms): 376 to 1,545 s each on 16 vCPUs (AMD EPYC, Intel Xeon).", "r²SCAN response to a field in VASP, 4 runs (100 to 102 atoms): 933 to 1,976 s each on 16 vCPUs (AMD EPYC).", "r²SCAN+rVV10 force constants in VASP, 4 runs (100 to 102 atoms): 624 to 834 s each on 16 vCPUs (AMD EPYC).", "r²SCAN+rVV10 elastic constants in VASP, 6 runs (100 to 102 atoms): 773 to 2,609 s each on 16 vCPUs (AMD EPYC, Intel Xeon).", "HSE06 levels in VASP, 4 runs (100 to 102 atoms): 161 to 258 s each on 16 vCPUs (AMD EPYC, Intel Xeon).", "r²SCAN optical spectrum in VASP, 4 runs (100 to 102 atoms): 402 to 875 s each on 16 vCPUs (AMD EPYC, Intel Xeon)."]}